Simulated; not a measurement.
{"formula": "MgTiPd2Bi2", "space_group": "I-42d", "property": "band gap", "method": {"name": "HSE06, without phonons or spin–orbit coupling, but for the values that name the coupling", "program": "dft", "known_error": "In our tests on nine compounds of Pd, Pt or Ir without moments, none an oxide, fluoride or chloride, HSE06 missed the measured gap by 0.3 eV on average, either way."}, "notes": ["The change that spin–orbit coupling makes to the gap is from HSE06 made self-consistent with it.", "The remaining notes are on the crystal's structure and ground state.", "The ground state's two gaps alone don't show whether spin–orbit coupling has inverted the bands."], "caution": "Some of these results are doubtful; see the notes after them.", "values": {"band_gap_eV": 0.21, "gap_type": "direct", "valence_top_at": "Γ", "conduction_bottom_at": "Γ", "least_direct_gap_eV": 0.21, "band_gap_with_spin_orbit_eV": 0.27, "least_direct_gap_with_spin_orbit_eV": 0.27}, "structure": {"cell": {"a": 6.358, "c": 12.828}, "sites": [["Mg", "4a", 0, 0, 0], ["Ti", "4b", 0, 0, 0.5], ["Pd", "8d", 0.2705, 0.25, 0.125], ["Bi", "8c", 0, 0, 0.2444]], "relaxed_in": "r²SCAN", "starting_structure": "a calculated one from the Open Quantum Materials Database"}, "ground_state": {"method": "r²SCAN", "program": "dft", "energy_above_hull_meV_per_atom": 0, "band_gap_eV": 0.14, "band_gap_with_spin_orbit_eV": 0.18, "magnetic_order": "none"}, "notes_on_the_results": {"notes": ["In so narrow a gap the coupling may have inverted the bands, which this calculation doesn't check."]}, "run_times": {"this_property": ["HSE06 single point with band energies, 6 runs (12 atoms): from 26 s (32 k-points, bands at 3 k-points) to 55 s (75 k-points, bands at 3 k-points) on 16 vCPUs (AMD EPYC), summing to 4.1 min.", "HSE06+SOC single point (12 atoms, 75 k-points): 2.2 min on 32 vCPUs (AMD EPYC).", "HSE06+SOC single point with band energies, 3 runs (12 atoms, 75 k-points): from 4.3 min (bands at 3 k-points) to 6.2 min (bands at 15 k-points) on 32 vCPUs (AMD EPYC), summing to 15 min.", "Together these used 10 vCPU-hours."]}}